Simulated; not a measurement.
{"material": "amorphous SiO₂/largely crystalline HfO₂ with an oxide layer of 50% Ba and 50% Te", "family": "dipole layers between amorphous silica and largely crystalline hafnia", "design": {"dopant": "Te", "codopant": "Ba", "share": 50}, "added_cations_1e14_per_cm2": {"Ba": 3.63, "Te": 3.63}, "method": "Learned potentials made this structure. NEP89 quenched the two films, and PET-MAD relaxed them, and then, with every mass set to 25 u, melted the middle of the stack at 5000 K, held it at 3200 K for 4.5 ps, cooled it to 1400 K in 9 ps and then to 100 K, and relaxed it. r²SCAN at 500 eV (PAW, Γ point, dipole correction) then relaxed it for up to 12 steps, towards 0.12 eV/Å. Atoms tagged 0 stayed where the potentials put them, and those tagged 2 moved as one body. The undoped stacks' and crystalline oxides' values were calculated beforehand in the DFT code, with the same PAW files. A threshold shift is the vacuum step of a blank, which is the same stack with a layer of HfO₂, less this stack's.", "check_against_measurements": "This method missed its check: for six elements, differences between mean shifts were 0.32 V off, where 0.25 was allowed and predicting no change gives 0.44. That supports a large change's direction, and not its size. The other quantities are unchecked. No measured shift was compared for Ba. No measured shift was compared for Te.", "limits": "There is no silicon channel, gate metal or fixed charge, and the layer was put at the interface by hand. The potentials have no explicit long-range electrostatics. PET-MAD's energies favour large dipoles more than r²SCAN's do, so it probably exaggerates differences between layers. The slab's free faces can set its gap. The melt's height is fixed by an assumed volume for each oxide, which the added thickness mostly repeats.", "note": "This is one small glass. Its step scatters from glass to glass by 0.6 to 1.2 V, depending on the layer, so only the mean of many is a prediction. A state's shares are as the DFT code divides it among the atoms, and another division would give other shares.", "zero_of_the_shifts": "The blank only adds HfO₂ to HfO₂, which should shift nothing, yet its vacuum step lies 0.26 ± 0.05 V from that of the stack with no layer, for an unknown cause. So the zero of these shifts is unsure by about that much, and those from the blank were mostly more negative than the measured ones.", "threshold_shift_of_all_cells_V": {"mean": -1.042, "standard_error": 0.08, "cells": 127, "mean_from_the_stack_with_no_layer": -0.766}, "r2SCAN": {"vacuum_step_hafnia_less_silica_eV": -0.902, "slab_gap_eV": 3.391, "highest_filled_state_shares": {"O": 0.95, "Si": 0.0, "Hf": 0.03, "Te": 0.0, "Ba": 0.01}, "lowest_empty_state_shares": {"O": 0.44, "Si": 0.03, "Hf": 0.0, "Te": 0.53, "Ba": 0.0}, "threshold_shift_V": -0.188, "largest_force_left_eV_per_angstrom": 0.104, "dopants": {"Ba": {"effective_coordination_number": 5.84, "oxygen_bond_angstrom": 2.749, "share_of_its_oxygens_on_Si": 0.29, "share_of_its_oxygens_on_Hf": 0.71}, "Te": {"effective_coordination_number": 2.96, "oxygen_bond_angstrom": 1.885, "share_of_its_oxygens_on_Si": 0.33, "share_of_its_oxygens_on_Hf": 0.58}}, "Si_O_Si_bridges": 45, "oxygens_on_one_Si": 7, "O_O_bonds": 0}, "structure_from_the_learned_potentials": {"cell_angstrom": [10.5, 10.5, 30.0], "elements": "O O O Si O O Si Si O O O O O O Si O O Si Si O O O Si O O Si Si Si Si O O O Si Si O O O O O O O O O Si O Si O O O O O O Si Si Si O Si O Si O Si O O Si O Si Si O O O O O O O Hf Hf O O O Hf O O O Hf O Hf Hf O O O O Hf O Hf O O Hf O Hf O Hf O O Hf O Hf O O O O O O Hf O O O O Hf Hf Hf O O O O O Hf O Hf O O O Hf Hf Hf O O Hf O Hf O O O O O O Te Ba O O O O Ba O O Te O O Ba Ba O O O Te Te", "tags": "01010100010011000111100111110000001010000111001100110011100000001111001121211112211112222111111121111222212212222111221122211112121121122122112111111111111111111111", "positions_angstrom": [[1.491, 1.993, 8.806], [2.202, 4.005, 10.23], [9.067, 2.102, 5.3], [0.558, 7.985, 13.724], [9.126, 8.83, 7.458], [5.295, 8.419, 10.092], [10.117, 4.784, 8.182], [3.852, 3.66, 6.469], [1.049, 8.034, 7.524], [7.793, 7.218, 9.9], [8.272, 7.332, 5.457], [5.706, 0.946, 8.027], [7.339, 2.054, 9.836], [0.352, 10.133, 9.038], [5.2, 6.271, 7.084], [8.322, 10.027, 5.262], [3.523, 3.583, 8.029], [0.863, 0.903, 9.868], [2.123, 3.962, 11.845], [0.593, 3.643, 12.325], [7.211, 8.731, 11.95], [2.605, 4.09, 5.557], [10.39, 8.672, 8.46], [1.974, 0.572, 11.033], [8.622, 6.418, 12.024], [9.947, 2.485, 12.047], [6.929, 8.518, 10.287], [9.425, 6.535, 10.502], [1.323, 4.971, 5.931], [8.034, 4.657, 5.654], [4.728, 7.453, 6.078], [4.507, 6.543, 8.531], [7.152, 0.854, 8.778], [3.943, 8.838, 6.374], [2.819, 7.481, 10.301], [4.949, 4.838, 6.379], [9.601, 5.029, 9.718], [9.481, 3.463, 7.478], [6.614, 1.457, 5.581], [8.233, 0.871, 7.559], [0.058, 4.29, 5.192], [7.318, 9.96, 9.611], [2.931, 2.664, 12.43], [3.999, 7.899, 9.235], [1.112, 4.947, 7.559], [1.286, 8.006, 5.912], [10.16, 1.678, 10.652], [3.873, 1.989, 10.079], [4.82, 10.1, 5.947], [6.773, 6.34, 7.345], [8.534, 3.336, 11.921], [10.128, 7.817, 9.754], [9.26, 3.594, 5.861], [5.319, 1.043, 6.437], [2.793, 2.872, 9.237], [1.844, 7.894, 12.699], [3.386, 1.329, 11.51], [9.29, 6.03, 7.542], [9.034, 8.709, 5.833], [0.013, 8.662, 5.184], [8.076, 6.075, 6.461], [2.578, 8.879, 5.523], [1.52, 6.485, 5.434], [8.101, 0.973, 5.936], [0.291, 10.197, 17.094], [1.949, 6.772, 11.502], [8.228, 7.775, 12.837], [2.664, 5.455, 12.238], [3.565, 8.89, 7.953], [4.25, 2.17, 6.041], [1.143, 8.99, 14.815], [9.776, 1.584, 13.341], [6.884, 5.383, 24.11], [1.763, 3.29, 20.623], [4.172, 5.62, 24.21], [3.157, 9.156, 20.119], [0.455, 6.275, 11.295], [3.344, 9.671, 22.069], [1.03, 2.661, 18.219], [4.288, 1.717, 24.249], [8.196, 0.268, 24.252], [2.989, 5.496, 19.486], [9.895, 7.335, 20.197], [9.155, 9.389, 20.364], [3.122, 7.288, 16.377], [6.953, 7.31, 23.423], [1.39, 3.576, 22.641], [5.25, 7.333, 24.643], [10.47, 3.5, 24.229], [0.483, 3.95, 15.461], [1.856, 8.353, 18.697], [10.025, 3.908, 17.516], [4.65, 3.683, 20.081], [3.059, 3.439, 18.904], [8.173, 1.429, 21.947], [5.463, 0.436, 15.162], [9.546, 9.091, 24.045], [6.972, 6.833, 19.647], [5.039, 5.7, 20.056], [4.494, 9.741, 18.626], [0.741, 1.516, 19.96], [8.012, 8.068, 24.816], [8.299, 6.193, 22.279], [9.162, 5.12, 23.803], [5.679, 1.967, 22.816], [8.848, 0.295, 17.372], [2.702, 2.127, 23.168], [4.882, 5.407, 22.395], [4.671, 7.766, 20.072], [2.318, 5.033, 23.647], [2.967, 0.009, 24.409], [8.471, 9.024, 22.334], [6.374, 3.889, 22.661], [9.37, 0.763, 19.331], [0.395, 5.652, 18.022], [7.057, 9.934, 20.451], [10.245, 6.78, 24.289], [4.161, 8.947, 23.879], [6.293, 8.787, 18.987], [1.791, 8.956, 16.734], [4.619, 3.668, 24.724], [5.48, 0.028, 24.369], [8.007, 3.307, 23.708], [2.52, 0.693, 19.909], [6.758, 0.299, 17.801], [8.508, 5.802, 20.292], [2.116, 7.397, 21.162], [9.373, 1.812, 23.586], [8.917, 4.168, 19.173], [0.194, 0.362, 24.197], [4.323, 2.229, 17.807], [4.872, 0.542, 17.027], [6.816, 0.127, 22.744], [1.293, 6.616, 19.45], [6.905, 4.512, 20.892], [2.865, 7.36, 24.105], [1.675, 0.231, 22.676], [9.055, 2.178, 16.835], [1.282, 6.838, 22.898], [5.787, 8.781, 22.476], [0.325, 1.842, 22.063], [0.087, 5.159, 22.152], [0.824, 8.807, 23.012], [0.493, 10.098, 20.905], [2.916, 4.425, 17.016], [9.702, 4.923, 14.509], [1.12, 1.498, 15.145], [0.228, 6.578, 14.521], [6.268, 8.114, 16.829], [8.334, 9.718, 15.641], [8.435, 8.882, 18.423], [4.271, 9.03, 13.986], [4.349, 0.367, 12.296], [8.758, 5.112, 16.115], [4.151, 5.685, 16.453], [5.887, 3.085, 12.057], [9.66, 8.534, 13.086], [7.055, 1.0, 13.388], [6.925, 2.236, 19.546], [3.064, 10.297, 16.265], [7.454, 7.485, 14.25], [5.226, 5.676, 17.997], [8.014, 7.938, 16.18], [7.029, 3.689, 10.794]]}, "structure_after_r2SCAN": {"cell_angstrom": [10.5, 10.5, 30.0], "elements": "O O O Si O O Si Si O O O O O O Si O O Si Si O O O Si O O Si Si Si Si O O O Si Si O O O O O O O O O Si O Si O O O O O O Si Si Si O Si O Si O Si O O Si O Si Si O O O O O O O Hf Hf O O O Hf O O O Hf O Hf Hf O O O O Hf O Hf O O Hf O Hf O Hf O O Hf O Hf O O O O O O Hf O O O O Hf Hf Hf O O O O O Hf O Hf O O O Hf Hf Hf O O Hf O Hf O O O O O O Te Ba O O O O Ba O O Te O O Ba Ba O O O Te Te", "tags": "01010100010011000111100111110000001010000111001100110011100000001111001121211112211112222111111121111222212212222111221122211112121121122122112111111111111111111111", "positions_angstrom": [[1.491, 1.993, 8.806], [2.202, 4.028, 10.209], [9.067, 2.102, 5.3], [0.607, 8.215, 13.643], [9.126, 8.83, 7.458], [5.312, 8.424, 10.069], [10.117, 4.784, 8.182], [3.852, 3.66, 6.469], [1.049, 8.034, 7.524], [7.782, 7.188, 9.904], [8.272, 7.332, 5.457], [5.706, 0.946, 8.027], [7.296, 2.004, 9.898], [0.353, 10.139, 9.033], [5.2, 6.271, 7.084], [8.322, 10.027, 5.262], [3.523, 3.583, 8.029], [0.859, 0.908, 9.869], [2.134, 3.997, 11.822], [0.605, 3.686, 12.294], [7.237, 8.813, 11.896], [2.605, 4.09, 5.557], [10.39, 8.672, 8.46], [1.98, 0.583, 11.024], [8.674, 6.544, 12.046], [9.937, 2.556, 12.014], [6.944, 8.518, 10.264], [9.444, 6.559, 10.518], [1.323, 4.971, 5.931], [8.034, 4.657, 5.654], [4.728, 7.453, 6.078], [4.507, 6.543, 8.531], [7.152, 0.854, 8.778], [3.943, 8.838, 6.374], [2.833, 7.491, 10.283], [4.949, 4.838, 6.379], [9.624, 5.049, 9.72], [9.481, 3.463, 7.478], [6.614, 1.457, 5.581], [8.233, 0.871, 7.559], [0.058, 4.29, 5.192], [7.342, 9.935, 9.548], [2.938, 2.69, 12.402], [4.01, 7.906, 9.23], [1.112, 4.947, 7.559], [1.286, 8.006, 5.912], [10.165, 1.702, 10.645], [3.871, 2.006, 10.055], [4.82, 10.1, 5.947], [6.773, 6.34, 7.345], [8.535, 3.42, 11.824], [10.114, 7.842, 9.76], [9.26, 3.594, 5.861], [5.319, 1.043, 6.437], [2.783, 2.882, 9.23], [1.889, 7.962, 12.65], [3.39, 1.354, 11.482], [9.29, 6.03, 7.542], [9.034, 8.709, 5.833], [0.013, 8.662, 5.184], [8.076, 6.075, 6.461], [2.578, 8.879, 5.523], [1.52, 6.485, 5.434], [8.101, 0.973, 5.936], [0.339, 10.496, 16.939], [1.971, 6.802, 11.498], [8.296, 7.941, 12.805], [2.684, 5.482, 12.227], [3.565, 8.89, 7.953], [4.25, 2.17, 6.041], [1.232, 9.271, 14.66], [9.732, 1.701, 13.326], [6.957, 5.767, 23.969], [1.81, 3.684, 20.472], [4.245, 6.004, 24.069], [3.211, 9.513, 19.996], [0.483, 6.299, 11.283], [3.404, 10.032, 21.929], [1.126, 2.997, 18.081], [4.362, 2.102, 24.108], [8.269, 0.653, 24.111], [3.074, 5.866, 19.345], [9.954, 7.706, 20.06], [9.221, 9.751, 20.231], [3.224, 7.608, 16.229], [7.026, 7.695, 23.282], [1.463, 3.96, 22.499], [5.323, 7.717, 24.502], [10.543, 3.885, 24.088], [0.581, 4.273, 15.364], [1.946, 8.677, 18.553], [10.109, 4.236, 17.425], [4.721, 4.036, 19.953], [3.129, 3.809, 18.78], [8.256, 1.804, 21.801], [5.482, 0.722, 15.044], [9.619, 9.475, 23.904], [7.047, 7.195, 19.522], [5.114, 6.06, 19.932], [4.566, 10.138, 18.541], [0.8, 1.885, 19.831], [8.086, 8.453, 24.675], [8.372, 6.577, 22.138], [9.235, 5.504, 23.662], [5.752, 2.351, 22.675], [8.903, 0.654, 17.223], [2.776, 2.511, 23.026], [4.955, 5.792, 22.254], [4.734, 8.121, 19.93], [2.391, 5.417, 23.506], [3.04, 0.394, 24.268], [8.544, 9.408, 22.193], [6.447, 4.273, 22.52], [9.436, 1.105, 19.172], [0.467, 5.999, 17.899], [7.124, 10.308, 20.304], [10.318, 7.164, 24.148], [4.234, 9.331, 23.738], [6.336, 9.141, 18.877], [1.829, 9.257, 16.601], [4.692, 4.052, 24.583], [5.553, 0.412, 24.228], [8.08, 3.692, 23.567], [2.582, 1.076, 19.827], [6.828, 0.688, 17.641], [8.581, 6.158, 20.168], [2.189, 7.765, 21.018], [9.446, 2.196, 23.445], [9.021, 4.491, 19.088], [0.267, 0.747, 24.056], [4.381, 2.595, 17.659], [4.923, 0.899, 16.914], [6.889, 0.511, 22.602], [1.358, 6.963, 19.332], [6.974, 4.889, 20.748], [2.938, 7.745, 23.964], [1.748, 0.615, 22.535], [9.165, 2.515, 16.68], [1.355, 7.222, 22.757], [5.86, 9.166, 22.335], [0.398, 2.222, 21.922], [0.158, 5.545, 21.994], [0.897, 9.191, 22.871], [0.553, 10.455, 20.755], [2.995, 4.786, 16.884], [9.751, 5.184, 14.45], [1.187, 1.798, 15.063], [0.204, 6.874, 14.506], [6.311, 8.464, 16.729], [8.408, 9.976, 15.536], [8.474, 9.223, 18.276], [4.339, 9.185, 14.042], [4.409, 0.43, 12.234], [8.805, 5.367, 16.037], [4.25, 6.005, 16.317], [5.889, 3.381, 11.907], [9.729, 8.736, 12.935], [7.026, 1.187, 13.231], [6.977, 2.591, 19.416], [3.114, 10.595, 16.191], [7.567, 7.705, 14.24], [5.308, 5.997, 17.862], [8.082, 8.243, 16.17], [7.089, 3.777, 10.634]]}, "run_times": ["melt and quench of 2 cells with the learned potential PET-MAD, 64 runs (164 atoms): 2,436 to 5,922 s each on 4 vCPUs (AMD EPYC, Intel Xeon).", "r²SCAN relaxation, 127 runs (164 atoms): 134 to 1,048 s each on 16 vCPUs (AMD EPYC, Intel Xeon).", "HSE06 single point, 4 runs (164 atoms): 400 to 877 s each on 16 vCPUs (AMD EPYC, Intel Xeon)."]}